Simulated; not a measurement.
{"material": "amorphous Zn₅₀Ga₂₃Sn₁₅W₁₂ oxide", "nominal_atomic_percent": {"Ga": 9.18, "O": 60.08, "Sn": 5.99, "W": 4.79, "Zn": 19.96}, "how_its_cells_were_made": "The learned potential PET-MAD-S 1.6 cooled 6 melts of about 100 atoms (starting temperature 2900 to 3300 K) at 63 to 73 K/ps, with its pressure corrected to DFT's, to 45% of their starting temperature, and then to 300 K in a few ps. VASP, in r²SCAN+rVV10 without spin, then relaxed each glass's atoms and volume at 0 K. Springs kept the hot anions from pairing. So fast a quench leaves more disorder than a real glass has, and the composition may really crystallise or unmix.", "cell": "Number 2 of 6. One cell's values scatter about the glass's.", "atoms_in_the_cell": {"Ga": 8, "O": 59, "Sn": 6, "W": 5, "Zn": 20}, "structure": {"method": "A learned potential's quench, last relaxed in r²SCAN+rVV10 by our DFT code.", "cubic_cell_side_angstrom": 10.612, "positions_angstrom": {"Ga": [[3.19, 3.66, 9.16], [5.98, 3.36, 1.95], [5.91, 4.52, 4.41], [9.9, 6.52, 7.63], [0.26, 3.63, 8.89], [7.17, 5.33, 6.93], [5.78, 10.44, 7.32], [9.52, 7.87, 0.35]], "O": [[4.72, 8.85, 6.77], [9.58, 0.86, 0.05], [6.45, 6.15, 10.6], [2.33, 8.28, 8.9], [6.12, 6.68, 7.72], [6.97, 1.17, 8.4], [1.51, 5.76, 5.36], [8.69, 6.73, 9.09], [0.65, 5.39, 8.31], [8.58, 1.89, 5.7], [0.12, 3.71, 4.37], [8.85, 5.84, 6.31], [6.75, 10.24, 5.58], [4.18, 4.0, 4.81], [2.68, 8.77, 1.02], [10.07, 8.92, 1.81], [2.4, 3.08, 2.71], [2.78, 3.2, 7.36], [4.54, 2.63, 1.03], [9.98, 9.0, 9.54], [4.71, 1.16, 6.36], [4.88, 8.36, 9.96], [7.13, 9.29, 8.19], [1.64, 2.82, 9.82], [3.53, 6.22, 7.26], [6.87, 0.54, 0.32], [1.6, 0.09, 6.71], [0.75, 6.84, 0.37], [9.1, 6.12, 1.09], [8.03, 7.91, 4.41], [9.82, 0.25, 7.89], [5.14, 4.97, 2.45], [4.44, 0.09, 8.72], [1.0, 1.36, 4.56], [3.85, 0.17, 3.63], [9.73, 10.07, 5.1], [0.21, 7.96, 6.9], [6.29, 2.4, 3.49], [1.93, 0.0, 9.43], [10.39, 6.57, 3.41], [4.04, 0.23, 0.52], [7.76, 10.34, 2.92], [2.18, 5.77, 2.39], [5.44, 8.35, 2.34], [1.28, 0.85, 1.91], [0.2, 4.05, 1.77], [3.18, 5.13, 10.21], [7.67, 4.27, 8.38], [1.9, 8.87, 3.97], [3.86, 7.21, 4.68], [9.6, 3.72, 10.12], [6.45, 3.74, 6.16], [9.52, 1.96, 2.66], [7.28, 3.48, 0.7], [6.08, 6.16, 5.4], [7.66, 4.63, 3.68], [7.76, 8.72, 0.17], [0.09, 2.96, 7.18], [4.86, 2.97, 8.87]], "Sn": [[0.74, 9.45, 8.17], [8.36, 10.45, 9.37], [8.08, 5.02, 10.2], [6.74, 7.68, 9.32], [5.4, 1.48, 10.01], [10.37, 1.22, 6.23]], "W": [[0.7, 2.59, 3.16], [3.39, 9.37, 10.12], [8.09, 9.64, 4.56], [4.69, 7.12, 6.32], [0.4, 5.84, 1.89]], "Zn": [[4.6, 3.22, 6.6], [6.47, 9.63, 1.44], [2.03, 6.42, 9.39], [8.75, 6.03, 4.37], [7.63, 2.61, 7.29], [3.06, 1.14, 7.6], [5.75, 6.63, 1.72], [1.08, 7.55, 5.11], [1.23, 9.41, 2.23], [1.36, 4.31, 6.46], [5.23, 1.21, 4.51], [8.2, 2.82, 4.09], [2.35, 10.54, 4.87], [3.35, 1.28, 2.06], [3.86, 8.71, 3.34], [8.9, 2.5, 0.83], [9.45, 0.08, 1.88], [2.97, 5.34, 4.23], [3.39, 4.45, 1.42], [0.96, 1.18, 0.0]]}}, "density": {"method": "The volume that VASP's r²SCAN+rVV10 gave after the learned potential's quench.", "known_error": "It was 4% from the measured density (root mean square) in 45 oxide glasses and dense films.", "g_per_cm3": 6.17}, "thermal_conductivity": {"method": "Calculated by the harmonic theory of Allen and Feldman, in r²SCAN+rVV10 without spin, by our plane-wave PAW DFT code. That relaxed the cell's atoms again at its volume, to 0.003 eV/Å, and found its force constants by perturbation theory, at 500 eV and Γ. They were interpolated to 4×4×4 wavevectors, with the long-ranged forces of the Born charges. A mode's diffusivity sums its couplings to the others by the heat flux, and we gave that sum's delta function a Gaussian's standard deviation of 1 meV, which is four spacings of the lower half of the modes. The modes have Bose–Einstein statistics, and the structure is frozen at every temperature. Anharmonicity, the long free paths of sound waves, any electrons' heat and a film's interfaces are left out.", "known_error": "It usually reads low, and it failed its check on films. For about 55 bulk oxide glasses at room temperature, it gave a median 0.8 of the measured value, and 0.65 to 1.1 for eight in ten. About a quarter of those were measured as diffusivities, which we multiplied by our own heat capacities. For 19 oxide and nitride films the median was 0.8 too, but that range was 0.5 to 1.6, and it predicted the changes between one laboratory's films no better than assuming none. In–Zn and In–Ga–Zn oxides read 0.45 to 0.75, and no oxide of Hf or Zr could be checked. Other temperatures are nearly unchecked, and the cold values can be much lower still, as Si₃N₄'s was at 100 K.", "at_300_k_w_per_m_k": 0.758, "along_x_y_and_z_at_300_k_w_per_m_k": [0.747, 0.762, 0.765], "by_temperature_w_per_m_k": {"100 K": 0.438, "150 K": 0.571, "200 K": 0.658, "250 K": 0.717, "300 K": 0.758, "400 K": 0.808, "500 K": 0.835, "600 K": 0.852}}, "dielectric_response": {"method": "Perturbation theory in r²SCAN+rVV10 by our DFT code, on a shifted 2×2×2 mesh, with the ions' part from the harmonic modes at Γ. One soft mode can dominate that part in a cell.", "known_error": "These weren't themselves checked against measurements. In 356 oxide cells both constants were a median 2% above those of a method in VASP, whose static constant erred by about 25% against measured oxides. That one was 1.6 to 1.8 times too high for five of nine films with much La or Zr, and only 0.4 to 0.6 of the four highest measured constants, those of Nb₂O₅, SrTa₂O₆, LaLuO₃ and a bismuth borate.", "electronic_dielectric_constant": 4.05, "static_dielectric_constant": 14.3, "mean_born_charges_e": {"Ga": 3.04, "O": -2.03, "Sn": 4.18, "W": 5.22, "Zn": 2.21}}, "run_times": ["r²SCAN+rVV10 relaxation, perturbation theory with a field and Allen–Feldman sums in our DFT code (98 atoms): 676 s on 16 vCPUs (AMD EPYC)."]}